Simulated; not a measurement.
{"formula": "Ni4IrCu", "space_group": "C2/m", "property": "electric field gradients and quadrupole couplings", "method": {"name": "r²SCAN", "program": "our DFT code", "known_error": "These runs use our DFT code's usual PAW data, as the ground state did."}, "notes": ["The gradients are for atoms at rest. Vzz is the tensor's principal value of largest size. A coupling is the size of eQVzz/h, for the isotope's tabulated quadrupole moment Q (Stone, IAEA, INDC(NDS)-0833, 2021). A site's number counts its element's sites in the structure's order.", "Spin–orbit coupling is left out, which can move the gradients at and beside Ir. In our tests it moved some heavy elements' by next to nothing, and Bi's in Bi₂Se₃ by over half.", "The gradients are those of the magnetic state, whose order, uneven filling of the orbitals or slight distortion can give a site a gradient or an asymmetry that the structure's symmetry forbids. Where it makes a site's atoms differ, the largest is given. An NQR line leaves out the hyperfine field of that order, which would split it.", "The remaining notes are on the crystal's structure and ground state.", "r²SCAN can give a metal moments that are too large, or that the real one lacks, and can choose the wrong order."], "caution": "Some of these results are doubtful; see the notes after them.", "values": {"sites": {"Ni1": {"Vzz_1e21_V_per_m2": -1.45, "asymmetry": 0.97, "isotope": "61Ni", "quadrupole_coupling_size_MHz": 5.66, "highest_NQR_line_MHz": 3.24}, "Ni2": {"Vzz_1e21_V_per_m2": 1.37, "asymmetry": 0.92, "isotope": "61Ni", "quadrupole_coupling_size_MHz": 5.37, "highest_NQR_line_MHz": 3.05}, "Ir": {"Vzz_1e21_V_per_m2": -1.83, "asymmetry": 0.67, "Vzz_axis": "at 90° to its shortest bond (to Ni)", "isotope": "191Ir", "quadrupole_coupling_size_MHz": 36.2, "highest_NQR_line_MHz": 19.4}, "Cu": {"Vzz_1e21_V_per_m2": -0.93, "asymmetry": 0.06, "isotope": "63Cu", "quadrupole_coupling_size_MHz": 4.97, "highest_NQR_line_MHz": 2.48}}}, "structure": {"cell": {"a": 4.371, "b": 7.571, "c": 4.383, "beta": 109.49}, "sites": [["Ni", "4g", 0, 0.3328, 0], ["Ni", "4h", 0, 0.1679, 0.5], ["Ir", "2a", 0, 0, 0], ["Cu", "2d", 0, 0.5, 0.5]], "relaxed_in": "r²SCAN", "starting_structure": "a calculated one from the Alexandria database"}, "ground_state": {"method": "r²SCAN", "program": "our DFT code", "energy_above_hull_meV_per_atom": 37, "magnetic_order": "ferromagnetic"}, "notes_on_the_results": {"notes": ["At Ir, a coarser mesh of k-points changes the gradient by 8%.", "By Löwdin's projections in our DFT code, Ir's d orbitals hold 8.12 electrons, and dxy + dx²−y² − (dxz + dyz)/2 − dz² is −0.06, with z along the axis of Vzz. These counts move charge from anions to cations, so they compare only between sites with like neighbours, and to about 0.03 electron. A positive imbalance makes Vzz more positive, but uneven p orbitals, which aren't counted, often outweigh it.", "The gradient at Ir is less sure than the known error says.", "The gradient at Ni1 and Ni2 is less sure than the known error says. In our repeats of gradients over 0.3 × 10²¹ V/m² that passed our other checks, our DFT code's and VASP's sizes differed by over a quarter at 17 of 48 sites of Ni, against 4% of the sites of most other elements.", "At Ni1, Ni2 and Cu, a coarser mesh of k-points may change the gradient by up to a quarter, or by 0.04 × 10²¹ V/m² where it is small.", "Where the asymmetry is near 1, Vzz's sign and axis say little."]}, "run_times": {"this_property": ["Our DFT code, r²SCAN single point with electric field gradients (6 atoms, 6,144 k-points, spin-polarised): 77 s on 16 vCPUs (Intel Xeon).", "Our DFT code, r²SCAN single point with electric field gradients on a coarser k-mesh as a check (6 atoms, 3,150 k-points, spin-polarised): 66 s on 16 vCPUs (Intel Xeon).", "Our DFT code, r²SCAN single point (6 atoms, 11×11×11 k-mesh, spin-polarised): 61 s on 16 vCPUs (AMD EPYC).", "Together these used 54 vCPU-minutes."]}}